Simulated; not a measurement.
{"step": "SiF3I* → SiF3* + I*", "face": "NbSi₂(10-12)", "about": "Part of a network of reactions for the thermal atomic layer deposition of NbSi2 on itself. The slab was cut from the crystal at rev-vdW-DF2's lattice (a = 4.810, c = 6.607 Å), and is 7.6 Å thick, with its lowest 52% of atoms held and Si outermost. In rev-vdW-DF2 it had the lowest surface energy, by only 1 to 3%, of 24 endings of 6 low-index faces that aren't polar, each in its smallest cell, at chemical potentials midway between those of the film's equilibria with its two neighbouring solids. In rev-vdW-DF2's tests of this slab with Cl, CO and an adatom, a finer k-mesh than the energies' moved an energy of adsorption by up to 0.006 eV (0.5%), a wider cell (where the site was the same) by 0.01 eV (1.0%), and more held layers by 0.03 eV (2.5%), where the percentages are of those energies' mean size.", "method": "Plane-wave PAW DFT in our DFT code. rev-vdW-DF2 made the structures and vibrations, from starts that learned potentials proposed, and r²SCAN+rVV10, optB88-vdW and RPBE are single points on those structures. optB88-vdW is close kin to rev-vdW-DF2, so their agreement shows little, and RPBE has no dispersion, so it binds large fragments too weakly. A star marks what is adsorbed. Each fragment is alone in its cell on a clean face, where a film that grows is crowded and rough. Energies are electronic, with no zero-point energy unless they say so. The slab is Nb27Si60, with its lowest 45 atoms held, in a cell of 1.53 nm² by 25 Å, with a dipole correction. Its k-mesh is 2×2 shifted for structures and 3×3 shifted for energies, which are extrapolated from a Gaussian smearing of 0.2 eV. Each energy had a search for lower electronic states. rev-vdW-DF2's also tested for a magnet, and the other methods have spin only where it found one. Wavenumbers are with the slab held still, so by the reduced mass the stretch of a bond to one of its atoms is too low, by up to about half where that atom is much the lighter. Reactants and products are each at their lowest found, and apart, from runs that aren't among those timed here. For a metal complex that any cycle doses, a whole silane, H2, O2, O3 and N2O, that is only among the forms in which it lands from the gas. Free molecules and solids were relaxed in rev-vdW-DF2 too, in cells and meshes of their own, and each method has one cutoff for them and the slab. Atoms count as bonded within 1.22 times the sum of their covalent radii plus 0.1 Å, and hollows of different stacking aren't told apart.", "search": "The learned potential PET-MAD began 18 scans and 40 guesses with the bonds half made, and refined the lowest, which it also tried at 24 other places. Another learned potential climbed from 32 copies of the lowest tops. DFT tried 2 of the lowest paths, and a lower one may exist. Moves between sites and conformers are taken to be faster than the step. One calculator jumped between all these structures, which is the likely cause of any warning on its trajectory's energy.", "known_errors": ["Against 15 barriers of small molecules on Ru, Rh, Ir and NiAl, derived from measurements (three are those of functionals that match molecular beams, one of them RPBE), the mean absolute error was 0.41 eV (46% of the mean size) in rev-vdW-DF2, 0.50 (55%) in r²SCAN+rVV10, 0.35 (39%) in optB88-vdW and 0.16 (18%) in RPBE. On average rev-vdW-DF2 put the 7 from the gas 0.56 eV (77%) too low, the 5 splittings on the surface 0.29 eV (31%) too low and the 3 recombinations 0.28 eV (22%) too high. In rev-vdW-DF2, 29 differences between them of over 0.2 eV (0.87 on average) were 58% off, and 86% had the right sign. So rev-vdW-DF2 missed our pass mark (0.2 eV and 25%, with differences under 50% off and 85% right in sign). RPBE met it. Trends between faces are barely tested. No measured case had a halogen, a precursor or a large ligand, or was on Mo or a silicide.", "A random 162 steps were searched again on PET-MAD alone, about three times as hard and from another seed. In rev-vdW-DF2 its top was over 0.1 eV lower (about 14% of a typical barrier) in 24, and that much higher in 11. Only 10 of the lower ones were converged saddles that lead to the products, and those were at most 0.5 eV lower.", "As a test of the program alone, VASP made r²SCAN+rVV10 single points on the same structures for 1099 steps of smaller fragments without spin. Its barriers differed from our DFT code's by a mean 0.004 eV (0.6% of their mean size), and by at most 0.03."], "outcome": "The top is a saddle that was converged on DFT's forces, with a negative curvature along its mode. DFT relaxations from its two sides gave the structures before and after it. Those could stop at 0.05 eV/Å, so either may be a shelf and no true minimum.", "top_above_the_reactants_eV": {"rev-vdW-DF2": 0.13, "r²SCAN+rVV10": 0.17, "optB88-vdW": 0.15, "RPBE": 0.22, "range": "0.09 eV, 54% of their mean size (0.04 eV without RPBE)"}, "top_above_the_free_molecule_eV": {"rev-vdW-DF2": -0.22, "r²SCAN+rVV10": -0.19, "optB88-vdW": -0.24, "RPBE": 0.5, "range": "0.74 eV, 257% of their mean size (0.05 eV without RPBE)", "signs": "differ, but only by RPBE's"}, "reaction_energy_eV": {"rev-vdW-DF2": -1.33, "r²SCAN+rVV10": -1.37, "optB88-vdW": -1.28, "RPBE": -1.09, "range": "0.28 eV, 22% of their mean size (0.09 eV without RPBE)", "signs": "agree"}, "rates": {"about": "By transition-state theory, at kT/h over the highest in free energy of the top and the two sides, with no tunnelling, diffusion or count of equivalent paths. Where two fragments meet, a constant is per site, and is to be multiplied by both coverages. The adsorbate's atoms vibrate harmonically on a rigid slab, with imaginary modes and those under 50 cm⁻¹ raised to that, which understates the entropy of what is loosely bound.", "°C": [200, 300, 400], "forward": {"rev-vdW-DF2_zero_point_change_to_the_top_eV": -0.02, "rev-vdW-DF2_prefactor_over_the_top_at_300_°C_per_s": "1.6e+12", "log10_rate_constant_per_s": {"rev-vdW-DF2": [11.0, 11.2, 11.4], "r²SCAN+rVV10": [10.5, 10.8, 11.0], "optB88-vdW": [10.8, 11.0, 11.2], "RPBE": [10.0, 10.4, 10.7], "range": [1.0, 0.8, 0.7], "range_without_RPBE": [0.5, 0.4, 0.4]}}, "backward": {"rev-vdW-DF2_zero_point_change_to_the_top_eV": 0.0, "rev-vdW-DF2_prefactor_over_the_top_at_300_°C_per_s": "2.6e+12", "log10_rate_constant_per_s": {"rev-vdW-DF2": [-3.2, -0.5, 1.5], "r²SCAN+rVV10": [-4.0, -1.1, 0.9], "optB88-vdW": [-2.8, -0.2, 1.7], "RPBE": [-1.6, 0.8, 2.6], "range": [2.4, 1.9, 1.7], "range_without_RPBE": [1.2, 0.9, 0.8]}}, "from_the_gas": {"about": "Of an ideal gas that is trapped at every collision, and then either leaves or takes this step, on 15 sites a nm².", "collisions_per_site_and_s_at_10_Pa": [5500.0, 5000.0, 4600.0], "log10_chance_per_collision": {"rev-vdW-DF2": [-2.0, -2.2, -2.3], "r²SCAN+rVV10": [-2.3, -2.5, -2.5], "optB88-vdW": [-1.7, -2.0, -2.1], "RPBE": [-9.7, -8.6, -7.7], "range": [8.0, 6.6, 5.6], "range_without_RPBE": [0.6, 0.5, 0.4]}}}, "in_rev-vdW-DF2": {"apart": {"SiF3I*": "I to 1 Nb", "SiF3*": "Si to 1 Nb", "I*": "I to 1 Nb and 1 Si"}, "along_the_path": {"before": {"eV_against_the_top_on_the_structures_mesh": -0.13, "parting_Si2–I5_Å": 2.47, "bonded": "I to 1 Nb"}, "top": {"eV_against_the_top_on_the_structures_mesh": 0.0, "parting_Si2–I5_Å": 2.59, "bonded": "I to 1 Nb"}, "after": {"eV_against_the_top_on_the_structures_mesh": -1.25, "parting_Si2–I5_Å": 4.35, "bonded": "Si to 1 Si; I to 1 Nb and 1 Si"}}, "at_the_top": {"bonds_to_the_slab_Å": {"I5–Nb(s)": [2.94]}, "own_bonds_Å": {"F1–Si2": 1.59, "Si2–F3": 1.6, "Si2–F4": 1.59, "Si2–I5": 2.59}, "bader_charge_e": -0.18, "bader_charges_e": {"F1": -0.86, "Si2": 2.68, "F3": -0.84, "F4": -0.86, "I5": -0.3}, "work_function_eV": {"clean": 4.98, "with_it": 5.11}, "d_band_centre_of_the_bonded_atoms_when_clean_eV": 0.64, "largest_move_of_a_slab_atom_Å": 0.11, "wavenumbers_cm-1": "69i 20 26 49 58 82 121 143 162 247 318 402 766 874 921", "structure_Å": "F1 0.00 0.00 2.82; Si2 -1.56 0.26 3.00; F3 -1.82 -0.02 4.56; F4 -1.95 1.79 2.84; I5 -3.12 -1.65 2.19; Nb(s) -2.59 -2.11 -0.67"}}, "notes": ["SiF3I* is taken as it lands from the gas, with no full bond from its Si to the slab. A form with one may be much lower, and may be the one in which it lands on another face.", "In RPBE the reactant lies above the free molecule at this structure, so that method's rates here mean little."], "run_times": ["a search for a fragment's poses with the learned potential PET-MAD (92 atoms): 911 s on 16 vCPUs (Intel Xeon).", "a search for a step's saddles with the learned potential PET-MAD (92 atoms): 1,518 s on 16 vCPUs (AMD EPYC).", "rev-vdW-DF2 search for a saddle and its ends in our DFT code, with the learned potential PET-MAD choosing the steps, 2 runs (92 atoms): 390 to 681 s each on 16 vCPUs (AMD EPYC, Intel Xeon).", "rev-vdW-DF2 relaxation of a slab in our DFT code (87 atoms): 33 s on 16 vCPUs (AMD EPYC).", "rev-vdW-DF2 single point on a slab in our DFT code, with a search for lower electronic states, 3 runs (87 to 92 atoms): 16 to 304 s each on 16 vCPUs (AMD EPYC, Intel Xeon).", "r²SCAN+rVV10 single point on a slab in our DFT code, with a search for lower electronic states, 2 runs (87 to 92 atoms): 89 to 143 s each on 16 vCPUs (AMD EPYC).", "optB88-vdW single point on a slab in our DFT code, with a search for lower electronic states, 2 runs (87 to 92 atoms): 48 to 81 s each on 16 vCPUs (AMD EPYC).", "RPBE single point on a slab in our DFT code, with a search for lower electronic states, 2 runs (87 to 92 atoms): 24 to 35 s each on 16 vCPUs (AMD EPYC).", "searches for saddles and their ends with a learned potential, and not DFT (92 atoms): 23 s on one shared H100.", "rev-vdW-DF2 force constants of an adsorbate by finite differences in our DFT code (92 atoms): 1,046 s on 16 vCPUs (Intel Xeon)."]}